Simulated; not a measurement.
{"formula": "CaGe(PO4)2", "space_group": "C2/c", "property": "band gap under pressure", "method": {"name": "r²SCAN, from cells of slightly less and more volume with the shape and atoms relaxed, at 0 K", "program": "dft", "known_error": "In our tests of r²SCAN on nine mostly stiff crystals without moments, the gap's dE/d ln V was on average 1.0 eV from the measured one and its dE/dP 7 meV per GPa, though a soft crystal's error per GPa can be many times that."}, "notes": ["The remaining notes are on the crystal's structure and ground state.", "The gap in r²SCAN is typically 20 to 30% too narrow, by our tests."], "caution": "Some of these results are doubtful; see the notes after them.", "structure": {"cell": {"a": 15.698, "b": 5.082, "c": 7.781, "beta": 116.88}, "sites": [["Ca", "4e", 0, 0.6701, 0.25], ["Ge", "4c", 0.25, 0.25, 0], ["P", "8f", 0.1423, 0.2364, 0.256], ["O", "8f", 0.0444, 0.2777, 0.0925], ["O", "8f", 0.1432, 0.0296, 0.8577], ["O", "8f", 0.1611, 0.4659, 0.4027], ["O", "8f", 0.2258, 0.2289, 0.2067]], "relaxed_in": "r²SCAN", "starting_structure": "a measured one from the Crystallography Open Database"}, "values": {"gap_slope_with_pressure_meV_per_GPa": 59.0, "gap_slope_with_log_volume_eV": -4.85, "least_direct_gap_slope_with_log_volume_eV": null, "hydrostatic_bulk_modulus_GPa": 82.2}, "ground_state": {"method": "r²SCAN", "program": "dft", "energy_above_hull_meV_per_atom": 0, "band_gap_eV": 5.23, "magnetic_order": "none"}, "notes_on_the_results": {"notes": ["With 2% less and more volume (steps of 0.02 in ln V), and the shape and atoms relaxed, the pressure changes by +1.74 and −1.55 GPa, which is a bulk modulus of 82.2 GPa. Each 1% of volume changes a by 0.62%, b by 0.07% and c by 0.39%, and the angles too.", "The r²SCAN gap changes by +100 meV when squeezed and by −94 meV when stretched, so dE/d ln V is −4.85 eV and dE/dP is 59.0 meV per GPa.", "The least direct gap changes by +53 meV when squeezed and by −91 meV when stretched. Those make no single slope. The squeezed side alone gives a dE/d ln V of −2.65 eV and the stretched side −4.57, and neither counts as a result."]}, "run_times": {"this_property": ["r²SCAN relaxation in a fixed cell, 7 runs (24 atoms, 135 k-points): from 14 s (2 steps) to 33 s (5 steps) on 16 vCPUs (AMD EPYC), summing to 2.6 min.", "r²SCAN single point with band energies, 3 runs (24 atoms, 36 k-points): from 7 s (bands at 43 k-points) to 11 s (bands at 51 k-points) on 16 vCPUs (AMD EPYC), summing to 27 s.", "Together these used 50 vCPU-minutes."]}}